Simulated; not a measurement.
{"formula": "Ca2Ge3O8", "space_group": "C2/m", "property": "point defect", "of": {"defect": "interstitial O"}, "method": {"name": "HSE06 supercell at one k-point, with the atoms held where r²SCAN left them after a search in PBEsol, and corrected for its size", "program": "VASP 6.6.1, with our DFT code for the band gap and the permittivities, and pydefect 0.10.1 for the correction"}, "notes": ["Charges from +2 to −2 were calculated, in a supercell of 78 atoms whose images lie 9.8 Å apart. There, at one mean-value k-point, away from Γ, VASP relaxed 16 defect structures with PBEsol, and then, with r²SCAN, the best at each charge that the defect held. A relaxation stops, often at its first step in the second functional, once it is predicted to gain under 4 meV more in the first or 8 meV in the second, and that gain is counted. One that runs out of steps may have up to 50 meV left. The size correction (after Kumagai and Oba) uses a static permittivity of 8.2 to 12.4 by axis.", "Each charge's spin was chosen at a k-point that splits degenerate levels, and in PBEsol unless another came close there, so a higher one may be the true one. Only its likeliest places were calculated, so a lower one may have been missed. Only the nearest neighbours are listed, so longer bonds may be left out.", "The remaining notes are on the crystal's structure and ground state.", "The gap in r²SCAN is typically 20 to 30% too narrow, by our tests."], "caution": "Some of these results are doubtful; see the notes after them.", "values": {"host_band_gap_eV": 5.06, "stable_charges": [2, 1, 0, -2], "transition_levels": [{"charges": "+2/+1", "above_valence_band_eV": 0.82, "below_conduction_band_eV": 4.24}, {"charges": "+1/0", "above_valence_band_eV": 1.35, "below_conduction_band_eV": 3.71}, {"charges": "0/-2", "above_valence_band_eV": 3.57, "below_conduction_band_eV": 1.48}]}, "structure": {"cell": {"a": 11.143, "b": 5.88, "c": 4.92, "beta": 110.17}, "sites": [["Ca", "4i", 0.2771, 0, 0.8354], ["Ge", "2a", 0, 0, 0], ["Ge", "4h", 0, 0.2642, 0.5], ["O", "4i", 0.0972, 0, 0.4031], ["O", "4i", 0.3948, 0, 0.5387], ["O", "8j", 0.0983, 0.2205, 0.8899]], "relaxed_in": "r²SCAN", "starting_structure": "a calculated one from the Open Quantum Materials Database"}, "ground_state": {"method": "r²SCAN", "program": "our DFT code", "energy_above_hull_meV_per_atom": 18, "magnetic_order": "none"}, "notes_on_the_results": {"notes": ["VASP then ran HSE06 on five of the defect's structures and on the perfect cell, with the atoms held. Those are the states that were stable in r²SCAN or might become so, and the hybrid hasn't tested any other charge. The valence-band top is the perfect cell's highest level, moved by r²SCAN's step from its k-point to the true top, and the gap of 5.1 eV is HSE06's by our DFT code.", "As the Fermi level rises through the gap, the defect's charge goes from +2 to +1, then 0, then −2. (+2/+1) lies 0.82 eV above the valence-band top and 4.24 eV below the conduction-band bottom. (+1/0) lies 1.35 eV above the valence-band top and 3.71 eV below the conduction-band bottom. (0/−2) lies 3.57 eV above the valence-band top and 1.48 eV below the conduction-band bottom. It takes more than one electron at once (negative U), and there the charge −1 lies 0.44 eV higher.", "Counting from the valence-band top, the study from r²SCAN's energies, in the same gap, has (+2/+1) at 0.65 eV; (+1/0) at 1.43 eV; (0/−2) at 3.51 eV.", "At a charge of −2, it has 1 Ge at 1.83 Å and 3 Ca at 2.25 to 2.47 Å, and one O atom has moved 1.0 Å away from it. At a charge of 0, it has 1 O at 1.48 Å. At a charge of +1, with one unpaired electron and 59% of the atoms' spin on one O, it has 1 O at 1.38 Å. At a charge of +2, it has 2 O at 1.48 Å.", "At a charge of +1, HSE06 leaves a force of 1.3 eV/Å, net of any in the perfect cell, on an atom, so that state might gain up to some tenths of an eV by relaxing.", "In the study in r²SCAN, the last hole at a charge of +2 is bound hardly more deeply, if at all, than one that traps itself in the perfect crystal, which gains 0.81 eV with its self-interaction avoided. So it may belong or pass to the host, and that charge may not be stable. HSE06 often makes so wide a gap too narrow, by a few tenths of an eV or, in the widest, by over 2 eV, so levels may lie further from one edge or both than is given, and one just inside the true gap may be missed."], "on_the_method": {"known_error": "This sort of defect wasn't checked systematically, but donors' levels deeper than 0.1 eV were 0.3 eV from measured ones on average, and anion vacancies' 0.5 eV."}}, "run_times": {"this_property": ["Our DFT code, r²SCAN single point (13 atoms, 60 k-points): 5 s on 4 vCPUs (Intel Xeon).", "Our DFT code, HSE06 single point with band energies (13 atoms, 32 k-points, bands at 4 k-points): 42 s on 16 vCPUs (AMD EPYC).", "Our DFT code, r²SCAN single point with band energies (13 atoms, 135 k-points, bands at 4 k-points): 11 s on 4 vCPUs (AMD EPYC).", "Our DFT code, r²SCAN DFPT Γ-point phonons, permittivity and Born charges with their ground state (13 atoms, 60 k-points, further k-points of its own for the field's response): 46 s on 4 vCPUs (Intel Xeon 6975P-C).", "pydefect, finite-size charge corrections, 19 runs: 2 to 3 s each on 4 vCPUs (AMD EPYC), summing to 51 s.", "Its runs, timed or not, include those on the perfect crystal, and the semilocal search for the defect's structures."]}}